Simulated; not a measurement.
{"formula": "Co8RhS8", "space_group": "Fm-3m", "property": "dilute substitutional solute", "of": {"solute": "Ir"}, "method": {"name": "r²SCAN supercell, relaxed in a fixed cell and corrected for its strain", "program": "dft", "known_error": "In pure non-magnetic metals, plain r²SCAN missed 22 measured heats of solution by 0.13 eV on average and up to 0.5, 32 changes of volume by 0.6 Å³ and up to 3.8, with transition metals' the worst, and 18 bindings with a vacancy by 0.07 eV and up to 0.2, and all three heats at saturation were 0.3 to 0.7 eV too high; no compound was checked; no magnet was checked in this functional."}, "notes": ["One atom of Ir took the place of one of Rh or Co or S in an antiferromagnetic supercell of 68 atoms that repeats every 9.8 Å, and the atoms were relaxed in the fixed cell. Each of five unlike sites was calculated.", "An element's sites are numbered in the order in which the structure lists them.", "The remaining notes are on the crystal's structure and ground state.", "r²SCAN puts the magnetic metals Cr, Fe and Co too low in energy beside many of their compounds, so this crystal's energy above the hull may be too high."], "caution": "Some of these results are doubtful; see the notes after them.", "values": {"replaces": "Rh", "heat_of_solution_from_its_element_eV": 0.29, "chemical_potential_of_the_replaced_atom_for_that_heat_from_its_element_eV": -0.14, "heat_of_solution_at_saturation_eV": 0.29, "change_of_volume_Å3_per_solute_atom": -1.2}, "structure": {"cell": {"a": 9.83}, "sites": [["Co", "32f", 0.3739, 0.3739, 0.3739], ["Rh", "4a", 0, 0, 0], ["S", "8c", 0.25, 0.25, 0.25], ["S", "24e", 0.2438, 0, 0]], "relaxed_in": "r²SCAN", "starting_structure": "a calculated one from the Materials Project"}, "ground_state": {"method": "r²SCAN", "program": "dft", "energy_above_hull_meV_per_atom": 12, "magnetic_order": "antiferromagnetic", "kind_of_order_is_decided_in_this_method": false}, "notes_on_the_results": {"notes": ["Those differ slightly, which adds to the error of any difference between the runs, and can by itself fail a check.", "Its heat of solution on Rh is 0.29 eV, counted from fcc Ir (space group Fm-3m). That is for the growth of the host that favours the solute most, with a chemical potential, counted from the element at 0 K, of −0.14 eV for Rh, in equilibrium with elemental Co, solid CoS from our own calculations and solid Rh₁₇S₁₅ from the Materials Project. The heat would be 0.95 eV on Co, 3.73 eV on S2, 3.78 eV on S2 and 3.89 eV on S1, in the growth that favours each. None of the compounds of Ir that were calculated would form first in that growth, so the heat at saturation is the same. The higher the heat at saturation, the less dissolves.", "With the Ir on Rh, relaxing moves the nearest atoms: 6 S by 0.01 Å inwards. The Ir stays on the site, and as nearest neighbours has 6 S at 2.39 Å. By the cell's stress and the host's bulk modulus, each atom of Ir would shrink the crystal by 1.2 Å³, or 9% of a mean atom's volume. The Ir has next to no moment.", "On Co the Ir would change the volume by +5.8 Å³, has next to no moment, and has 4 S at 2.20 to 2.28 Å and 3 Co at 2.55 Å. On S2 it would change the volume by +18.8 Å³, has a moment of 1.09 μB, and has 4 Co at 2.34 Å and 1 Rh at 2.45 Å.", "With the Ir on S2, a check fails. It changes the moments of atoms over 5.3 Å away by up to 1.0 μB, so the supercell has left the crystal's magnetic state. With the Ir on S1, a check fails. It changes the moments of atoms over 5.4 Å away by up to 0.8 μB, so the supercell has left the crystal's magnetic state. That bears only on a much dearer site's figure.", "No site between the atoms was calculated. Each cell was relaxed again after the Ir had been pushed 0.3 Å off its place, so that no symmetry could hold it. That relaxation gained 0.07 eV for the lone Ir on S1, but a later run or check failed there, so the results above leave that out. A lower form may still have been missed. Zero-point motion and the entropy of vibrations are left out.", "The remaining notes are on the crystal's structure and ground state.", "The magnetic order is undecided, since the lowest states are too close to rank with confidence. DFT often gives a metal weak moments that the real one lacks, so this one's may not be real."]}, "run_times": {"this_property": ["Choice of a supercell: 2 s on 16 vCPUs (AMD EPYC).", "r²SCAN single point, 22 runs (spin-polarised): from 25 s (17 atoms, 600 k-points) to 18 min (68 atoms, 150 k-points) on 16 vCPUs (AMD EPYC), summing to 95 min.", "r²SCAN relaxation in a fixed cell, 16 runs (68 atoms, 3×3×3 k-mesh, spin-polarised): from 61 s (3 steps) to 9.7 min (6 steps) on 16 vCPUs, summing to 65 min.", "r²SCAN relaxation in a fixed cell, with its SCF unconverged (68 atoms, 3×3×3 k-mesh, spin-polarised): 30 min on 16 vCPUs (AMD EPYC).", "r²SCAN relaxation in a fixed cell (68 atoms, 3×3×3 k-mesh, spin-polarised, 8 steps): 2.9 h on 32 vCPUs (AMD EPYC).", "Together these used 142 vCPU-hours.", "Its runs, timed or not, include those on the perfect crystal, but not any shared ones behind its elements' energies and its competing phases."]}}